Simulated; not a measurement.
{"formula": "Sr2ZnNpS5", "space_group": "Cmc2_1", "property": "effective masses", "method": {"name": "r²SCAN without spin–orbit coupling or phonons, as the bare bands' conductivity masses, averaged over each edge's carriers at 300 K", "program": "The DFT code and BoltzTraP2 26.3.1"}, "notes": ["A carrier's mass is the harmonic mean over directions.", "The distance to the next band is the least at one k-point, among the states within 0.1 eV of the edge.", "Spin–orbit coupling splits a degenerate valence top, and can make the holes' density-of-states mass lighter.", "The moments are held in their order, which a real crystal may have lost at 300 K. Another order, even of nearly the same energy, can halve or double a heavy mass.", "Values are capped at 50 mₑ. A heavier mass is only rough, and the interpolation's noise can make it far too light.", "In reality an actinide's 5f bands are much changed by spin–orbit coupling and by correlation, which are left out, so the figures for any edge that is made of them are only a rough guide.", "The remaining notes are on the crystal's structure and ground state.", "A partly filled 5f shell has several states in r²SCAN, and a calculation can end in one that is up to 0.1 eV per atom above the lowest, with another gap and another ranking of the magnetic orders.", "The ground state's moments on neptunium are the spins alone, without the orbital moments that spin–orbit coupling brings. The real moments on neptunium, and their order, may be quite different, or they may vanish.", "r²SCAN puts the filled 5f levels of neptunium too high and the empty ones too low, so the real gap may be much wider than r²SCAN's.", "With spin–orbit coupling a gap in r²SCAN is usually too narrow, so it needn't be nearer the real one than the gap without.", "r²SCAN can choose the wrong magnetic order, or give one to a crystal that really has none."], "caution": "Some of these results are doubtful; see the notes after them.", "values": {"electron_mass_mₑ": 12, "electron_masses_by_direction_mₑ": {"along a": 4.3, "along c": "over 50", "along b": "over 50"}, "electron_density_of_states_mass_mₑ": 13, "effective_density_of_conduction_states_at_300_K_per_cm3": 1.2e+21, "distance_to_the_next_conduction_band_of_its_spin_eV": 0.0, "hole_mass_mₑ": 5.2, "hole_masses_by_direction_mₑ": {"along a": 1.9, "along c": 27, "along b": "over 50"}, "hole_density_of_states_mass_mₑ": 8.7, "effective_density_of_valence_states_at_300_K_per_cm3": 6.4e+20, "distance_to_the_next_valence_band_of_its_spin_eV": 0.0}, "structure": {"cell": {"a": 4.026, "b": 17.343, "c": 12.432}, "sites": [["Sr", "4a", 0, 0.107, 0], ["Sr", "4a", 0, 0.1222, 0.3605], ["Zn", "4a", 0, 0.4462, 0.2468], ["Np", "4a", 0, 0.2047, 0.6624], ["S", "4a", 0, 0.0496, 0.6469], ["S", "4a", 0, 0.2899, 0.0157], ["S", "4a", 0, 0.309, 0.3103], ["S", "4a", 0, 0.3561, 0.6763], ["S", "4a", 0, 0.4976, 0.9099]], "relaxed_in": "r²SCAN", "starting_structure": "a calculated one from the Alexandria database"}, "ground_state": {"method": "r²SCAN", "program": "dft", "energy_above_hull_meV_per_atom": 17, "magnetic_order": "antiferromagnetic", "kind_of_order_is_decided_in_this_method": false}, "notes_on_the_results": {"notes": ["Electrons: 4.28 mₑ along a, 96 along c and 590 along b, with a harmonic mean of 12.2. Their density-of-states mass, with all bands and valleys, is 12.9 mₑ. At the edge's own wavevector, the next band of its spin lies 0.02 eV higher. Among the states within 0.1 eV of the edge, that vertical distance falls to zero.", "Holes: 1.85 mₑ along a, 27.4 along c and 920 along b, with a harmonic mean of 5.20. Their density-of-states mass, with all bands and valleys, is 8.67 mₑ. Two bands of one spin meet at the edge, to within 5 meV.", "The gap of these bands, 1.25 eV, is well under HSE06's, 2.35, so their edges may be other states than the real ones, or have other shapes.", "The magnetic cell is twice as large as the crystal's primitive cell. That folds the bands, so the next band can be the same one, brought from another wavevector.", "The remaining notes are on the crystal's structure and ground state.", "The magnetic order is undecided, since the lowest states are too close to rank with confidence.", "The gap depends on the order: in r²SCAN and on the same k-points, another state, with a net moment of 3.0 μB per formula unit, has a gap that is 0.10 eV narrower.", "The ground state's band edges weren't searched for again with spin–orbit coupling, so its gap with that may be too wide."], "on_the_method": {"known_error": "We have no test on magnets or on bands as narrow as its electrons' and holes', whose masses depend strongly on the functional, and whose real carriers often hop as small polarons."}}, "run_times": {"this_property": ["r²SCAN single point with band energies, 8 runs (36 atoms, 60 k-points, spin-polarised): from 3.8 min (bands at 1 k-point) to 26 min (bands at 124 k-points) on 16 vCPUs, summing to 87 min.", "BoltzTraP2, band interpolation and Boltzmann transport (36 atoms, 28 bands, 128 irreducible k-points): 6 s on 4 vCPUs (AMD EPYC).", "Together these used 23 vCPU-hours."]}}